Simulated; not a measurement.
{"series": "the passivants of one O vacancy (at O267, a vacancy of O) in a stack of Al-doped HfO₂/SiO₂ on Si(001), by the passivant", "what_changes": "the passivant", "about": "These values are gathered from the members' own records, and the series may have further members that aren't given here. A pair of members is compared in the methods that have both. The methods disagree on it if two put it in opposite orders, each by more than any stated margin, and it's otherwise too close to tell if one is within that margin. Signs are counted likewise. A percentage is null where the mean size is within the margin. Agreement between methods doesn't show that they're right.", "quantities": [{"quantity": "the binding energy against the free atoms or radicals, in eV, with the Fermi level at mid-gap in Si", "methods_and_checks": ["Plane-wave PAW DFT, with waves that fade out about a cutoff of 510 eV and end at 561, the one k-point (¼, ¼, ¼) and 0.01 eV of Gaussian smearing. The meta-GGA r²SCAN and the screened hybrid HSE06 each relaxed all the atoms, at a fixed lattice. The learned potential PET-MAD proposed the forms. Each defect is in its lowest held charge, and a group such as OH is whole unless a note says otherwise. A layer's band edges are calculated apart, in the same functional on a k-mesh, and lined up by the potential at its inner atoms. They are the bulk material's, and lack a thin layer's confinement, though a monolayer's are those of the lone sheet. A crystal's have r²SCAN's shift from spin–orbit coupling, which nothing else has, and a glass's lie in the tails of its bands. Against 10 measured activation energies of H₂'s reaction with dangling bonds and of the H's loss, with zero-point terms, HSE06 was 0.35 eV off on average (16% of their size). That missed our marks, but beat predicting no change between like cases. The others' mean misses were: HISS 0.36 eV (17%), r²SCAN 0.39 eV (18%). At the Si and Ge of a channel, its barriers counted from H₂ in the gas were on average 0.33 eV too low (21%), and its energies to free an H atom 0.48 eV too high (18%). Some of the measured barriers count from H₂ dissolved in the oxide, which could move that first error by 0.1 eV (6%) either way. Those are all in Si, SiGe, SiC or SiO₂, and no other material's, passivant's or step's energy was checked. r²SCAN's anharmonic X–H stretches were on average 2.6% from 12 measured ones, some of them on free surfaces. That failed our check, as it did no better between like cases than predicting no change. Against 10 measured levels of dangling bonds at Si and SiC under SiO₂, HSE06 was 0.58 eV off on average (28% of the gap). That failed our check, as it did no better between like cases than predicting no change. On Si its +1/0 levels were on average 0.31 eV too low (28%), and its 0/−1 levels 0.13 eV too high (12%). On SiC those of a C adatom over a second-layer C, which may not be the measured centre, were 2.01 eV too high (62%). Against 46 measured levels of main-group defects in bulk crystals, placed in the middle of such stacks' channels, HSE06 gave a value for 43, and was 0.13 eV off on average (7% of the gap). That missed our marks, but beat predicting no change between like cases. Against 24 measured levels of transition metals placed likewise, HSE06 was 0.18 eV off on average (13% of the gap). That passed our check. Against 9 measured levels in insulators, which are less surely assigned, HSE06 gave a value for 7, and was 0.54 eV off on average (8% of the insulator's calculated gap), mostly too low. That missed our marks, but beat predicting no change between like cases. Against 36 measured valence offsets at insulators, HSE06 was 0.73 eV off on average (36% of their size), mostly too low. That missed our marks, but beat predicting no change between like cases. HSE06's isotropic hyperfine couplings were a median of 22% from 9 measured ones. That missed our marks, but beat predicting no change between like cases."], "members": [{"member": "2 F", "note": "Bare: In HSE06 these atoms have left their sites in the clean stack, by up to 1.5 Å: in charge +2 and +1, O258. The energies and levels of such a charge include that rearrangement. Bare: In charge +1 the atoms ended in different forms in HSE06 and r²SCAN, so part of their difference is one of structure. Bare: In HSE06's charge +2 and +1 the stack has rebonded well beyond the defect, and an atom over 5 Å away has moved by over 1 Å. Its energy and levels include that rearrangement.", "HSE06": 10.01, "HISS": 10.32, "r²SCAN": 10.5}, {"member": "2 H", "note": "In HSE06's charge +2 the passivant has left the vacancy's neighbours, and bonds only to O156 and O281. That charge's energies and levels are those of the open vacancy with the passivant beside it. Bare: In HSE06 these atoms have left their sites in the clean stack, by up to 1.5 Å: in charge +2 and +1, O258. The energies and levels of such a charge include that rearrangement. Bare: In charge +1 the atoms ended in different forms in HSE06 and r²SCAN, so part of their difference is one of structure. Bare: In HSE06's charge +2 and +1 the stack has rebonded well beyond the defect, and an atom over 5 Å away has moved by over 1 Å. Its energy and levels include that rearrangement.", "HSE06": 4.69, "HISS": 4.8, "r²SCAN": 4.87}, {"member": "F", "note": "At mid-gap HSE06 has the charge 0 when bare, and −1 with the passivant. In HSE06's charge −1 the passivant has left the defect's own atoms, and bonds to Hf197 and Al198. Bare: In HSE06 these atoms have left their sites in the clean stack, by up to 1.5 Å: in charge +2 and +1, O258. The energies and levels of such a charge include that rearrangement. Bare: In charge +1 the atoms ended in different forms in HSE06 and r²SCAN, so part of their difference is one of structure. Bare: In HSE06's charge +2 and +1 the stack has rebonded well beyond the defect, and an atom over 5 Å away has moved by over 1 Å. Its energy and levels include that rearrangement. With the passivant: In HSE06's charge +1 the stack has rebonded well beyond the defect, and an atom over 5 Å away has moved by over 1 Å. Its energy and levels include that rearrangement.", "HSE06": 5.15, "HISS": 5.2, "r²SCAN": 5.46}, {"member": "H", "note": "At mid-gap HSE06 has the charge 0 when bare, and +1 with the passivant. In HSE06's charge −1 the passivant has left the defect's own atoms, and bonds to Hf197 and Al198. Bare: In HSE06 these atoms have left their sites in the clean stack, by up to 1.5 Å: in charge +2 and +1, O258. The energies and levels of such a charge include that rearrangement. Bare: In charge +1 the atoms ended in different forms in HSE06 and r²SCAN, so part of their difference is one of structure. Bare: In HSE06's charge +2 and +1 the stack has rebonded well beyond the defect, and an atom over 5 Å away has moved by over 1 Å. Its energy and levels include that rearrangement. With the passivant: In HSE06 these atoms have left their sites in the clean stack, by up to 1.5 Å: in charge +1, O258. The energies and levels of such a charge include that rearrangement. With the passivant: In HSE06's charge +1 the stack has rebonded well beyond the defect, and an atom over 5 Å away has moved by over 1 Å. Its energy and levels include that rearrangement."}]}, {"quantity": "the energy that passivation takes up, in eV, with atoms exchanged with their elements and the Fermi level at mid-gap in Si", "methods_and_checks": ["Plane-wave PAW DFT, with waves that fade out about a cutoff of 510 eV and end at 561, the one k-point (¼, ¼, ¼) and 0.01 eV of Gaussian smearing. The meta-GGA r²SCAN and the screened hybrid HSE06 each relaxed all the atoms, at a fixed lattice. The learned potential PET-MAD proposed the forms. Each defect is in its lowest held charge, and a group such as OH is whole unless a note says otherwise. A layer's band edges are calculated apart, in the same functional on a k-mesh, and lined up by the potential at its inner atoms. They are the bulk material's, and lack a thin layer's confinement, though a monolayer's are those of the lone sheet. A crystal's have r²SCAN's shift from spin–orbit coupling, which nothing else has, and a glass's lie in the tails of its bands. Against 10 measured activation energies of H₂'s reaction with dangling bonds and of the H's loss, with zero-point terms, HSE06 was 0.35 eV off on average (16% of their size). That missed our marks, but beat predicting no change between like cases. The others' mean misses were: HISS 0.36 eV (17%), r²SCAN 0.39 eV (18%). At the Si and Ge of a channel, its barriers counted from H₂ in the gas were on average 0.33 eV too low (21%), and its energies to free an H atom 0.48 eV too high (18%). Some of the measured barriers count from H₂ dissolved in the oxide, which could move that first error by 0.1 eV (6%) either way. Those are all in Si, SiGe, SiC or SiO₂, and no other material's, passivant's or step's energy was checked. r²SCAN's anharmonic X–H stretches were on average 2.6% from 12 measured ones, some of them on free surfaces. That failed our check, as it did no better between like cases than predicting no change. Against 10 measured levels of dangling bonds at Si and SiC under SiO₂, HSE06 was 0.58 eV off on average (28% of the gap). That failed our check, as it did no better between like cases than predicting no change. On Si its +1/0 levels were on average 0.31 eV too low (28%), and its 0/−1 levels 0.13 eV too high (12%). On SiC those of a C adatom over a second-layer C, which may not be the measured centre, were 2.01 eV too high (62%). Against 46 measured levels of main-group defects in bulk crystals, placed in the middle of such stacks' channels, HSE06 gave a value for 43, and was 0.13 eV off on average (7% of the gap). That missed our marks, but beat predicting no change between like cases. Against 24 measured levels of transition metals placed likewise, HSE06 was 0.18 eV off on average (13% of the gap). That passed our check. Against 9 measured levels in insulators, which are less surely assigned, HSE06 gave a value for 7, and was 0.54 eV off on average (8% of the insulator's calculated gap), mostly too low. That missed our marks, but beat predicting no change between like cases. Against 36 measured valence offsets at insulators, HSE06 was 0.73 eV off on average (36% of their size), mostly too low. That missed our marks, but beat predicting no change between like cases. HSE06's isotropic hyperfine couplings were a median of 22% from 9 measured ones. That missed our marks, but beat predicting no change between like cases."], "members": [{"member": "2 F", "note": "Bare: In HSE06 these atoms have left their sites in the clean stack, by up to 1.5 Å: in charge +2 and +1, O258. The energies and levels of such a charge include that rearrangement. Bare: In charge +1 the atoms ended in different forms in HSE06 and r²SCAN, so part of their difference is one of structure. Bare: In HSE06's charge +2 and +1 the stack has rebonded well beyond the defect, and an atom over 5 Å away has moved by over 1 Å. Its energy and levels include that rearrangement.", "HSE06": -8.46, "HISS": -9.02, "r²SCAN": -8.79}, {"member": "2 H", "note": "In HSE06's charge +2 the passivant has left the vacancy's neighbours, and bonds only to O156 and O281. That charge's energies and levels are those of the open vacancy with the passivant beside it. Bare: In HSE06 these atoms have left their sites in the clean stack, by up to 1.5 Å: in charge +2 and +1, O258. The energies and levels of such a charge include that rearrangement. Bare: In charge +1 the atoms ended in different forms in HSE06 and r²SCAN, so part of their difference is one of structure. Bare: In HSE06's charge +2 and +1 the stack has rebonded well beyond the defect, and an atom over 5 Å away has moved by over 1 Å. Its energy and levels include that rearrangement.", "HSE06": -0.16, "HISS": -0.28, "r²SCAN": -0.2}, {"member": "F", "note": "At mid-gap HSE06 has the charge 0 when bare, and −1 with the passivant. In HSE06's charge −1 the passivant has left the defect's own atoms, and bonds to Hf197 and Al198. Bare: In HSE06 these atoms have left their sites in the clean stack, by up to 1.5 Å: in charge +2 and +1, O258. The energies and levels of such a charge include that rearrangement. Bare: In charge +1 the atoms ended in different forms in HSE06 and r²SCAN, so part of their difference is one of structure. Bare: In HSE06's charge +2 and +1 the stack has rebonded well beyond the defect, and an atom over 5 Å away has moved by over 1 Å. Its energy and levels include that rearrangement. With the passivant: In HSE06's charge +1 the stack has rebonded well beyond the defect, and an atom over 5 Å away has moved by over 1 Å. Its energy and levels include that rearrangement.", "HSE06": -4.38, "HISS": -4.55, "r²SCAN": -4.61}, {"member": "H", "note": "At mid-gap HSE06 has the charge 0 when bare, and +1 with the passivant. In HSE06's charge −1 the passivant has left the defect's own atoms, and bonds to Hf197 and Al198. Bare: In HSE06 these atoms have left their sites in the clean stack, by up to 1.5 Å: in charge +2 and +1, O258. The energies and levels of such a charge include that rearrangement. Bare: In charge +1 the atoms ended in different forms in HSE06 and r²SCAN, so part of their difference is one of structure. Bare: In HSE06's charge +2 and +1 the stack has rebonded well beyond the defect, and an atom over 5 Å away has moved by over 1 Å. Its energy and levels include that rearrangement. With the passivant: In HSE06 these atoms have left their sites in the clean stack, by up to 1.5 Å: in charge +1, O258. The energies and levels of such a charge include that rearrangement. With the passivant: In HSE06's charge +1 the stack has rebonded well beyond the defect, and an atom over 5 Å away has moved by over 1 Å. Its energy and levels include that rearrangement.", "HSE06": 0.1, "HISS": -0.05, "r²SCAN": -0.03}], "agreement": {"margin": 0.05, "all methods": {"on_each_member's_sign": {"agree": 3, "disagree": 0, "too_close_to_tell": 1}, "on_each_pair's_order": {"agree": 6, "disagree": 0}}, "HISS against HSE06": {"on_each_member's_sign": {"agree": 3, "disagree": 0, "too_close_to_tell": 1}, "on_each_pair's_order": {"agree": 6, "disagree": 0}, "mean_difference": -0.25, "mean_absolute_difference_as_percent_of_the_mean_size": 7.6, "mean_absolute_difference_in_changes_between_members_as_percent_of_their_mean_size": 4.5}, "r²SCAN against HSE06": {"on_each_member's_sign": {"agree": 3, "disagree": 0, "too_close_to_tell": 1}, "on_each_pair's_order": {"agree": 6, "disagree": 0}, "mean_difference": -0.182, "mean_absolute_difference_as_percent_of_the_mean_size": 5.6, "mean_absolute_difference_in_changes_between_members_as_percent_of_their_mean_size": 3.2}}}, {"quantity": "the level +1/0 with the passivant, in eV over the valence edge of Si", "methods_and_checks": ["Plane-wave PAW DFT, with waves that fade out about a cutoff of 510 eV and end at 561, the one k-point (¼, ¼, ¼) and 0.01 eV of Gaussian smearing. The meta-GGA r²SCAN and the screened hybrid HSE06 each relaxed all the atoms, at a fixed lattice. The learned potential PET-MAD proposed the forms. Each defect is in its lowest held charge, and a group such as OH is whole unless a note says otherwise. A layer's band edges are calculated apart, in the same functional on a k-mesh, and lined up by the potential at its inner atoms. They are the bulk material's, and lack a thin layer's confinement, though a monolayer's are those of the lone sheet. A crystal's have r²SCAN's shift from spin–orbit coupling, which nothing else has, and a glass's lie in the tails of its bands. Against 10 measured activation energies of H₂'s reaction with dangling bonds and of the H's loss, with zero-point terms, HSE06 was 0.35 eV off on average (16% of their size). That missed our marks, but beat predicting no change between like cases. The others' mean misses were: HISS 0.36 eV (17%), r²SCAN 0.39 eV (18%). At the Si and Ge of a channel, its barriers counted from H₂ in the gas were on average 0.33 eV too low (21%), and its energies to free an H atom 0.48 eV too high (18%). Some of the measured barriers count from H₂ dissolved in the oxide, which could move that first error by 0.1 eV (6%) either way. Those are all in Si, SiGe, SiC or SiO₂, and no other material's, passivant's or step's energy was checked. r²SCAN's anharmonic X–H stretches were on average 2.6% from 12 measured ones, some of them on free surfaces. That failed our check, as it did no better between like cases than predicting no change. Against 10 measured levels of dangling bonds at Si and SiC under SiO₂, HSE06 was 0.58 eV off on average (28% of the gap). That failed our check, as it did no better between like cases than predicting no change. On Si its +1/0 levels were on average 0.31 eV too low (28%), and its 0/−1 levels 0.13 eV too high (12%). On SiC those of a C adatom over a second-layer C, which may not be the measured centre, were 2.01 eV too high (62%). Against 46 measured levels of main-group defects in bulk crystals, placed in the middle of such stacks' channels, HSE06 gave a value for 43, and was 0.13 eV off on average (7% of the gap). That missed our marks, but beat predicting no change between like cases. Against 24 measured levels of transition metals placed likewise, HSE06 was 0.18 eV off on average (13% of the gap). That passed our check. Against 9 measured levels in insulators, which are less surely assigned, HSE06 gave a value for 7, and was 0.54 eV off on average (8% of the insulator's calculated gap), mostly too low. That missed our marks, but beat predicting no change between like cases. Against 36 measured valence offsets at insulators, HSE06 was 0.73 eV off on average (36% of their size), mostly too low. That missed our marks, but beat predicting no change between like cases. HSE06's isotropic hyperfine couplings were a median of 22% from 9 measured ones. That missed our marks, but beat predicting no change between like cases."], "members": [{"member": "F", "note": "In HSE06 these two charges are never the lowest together. In HSE06's charge −1 the passivant has left the defect's own atoms, and bonds to Hf197 and Al198. Bare: In HSE06 these atoms have left their sites in the clean stack, by up to 1.5 Å: in charge +2 and +1, O258. The energies and levels of such a charge include that rearrangement. Bare: In charge +1 the atoms ended in different forms in HSE06 and r²SCAN, so part of their difference is one of structure. Bare: In HSE06's charge +2 and +1 the stack has rebonded well beyond the defect, and an atom over 5 Å away has moved by over 1 Å. Its energy and levels include that rearrangement. With the passivant: In HSE06's charge +1 the stack has rebonded well beyond the defect, and an atom over 5 Å away has moved by over 1 Å. Its energy and levels include that rearrangement."}, {"member": "H", "note": "In HSE06 these two charges are never the lowest together. In HSE06's charge −1 the passivant has left the defect's own atoms, and bonds to Hf197 and Al198. Bare: In HSE06 these atoms have left their sites in the clean stack, by up to 1.5 Å: in charge +2 and +1, O258. The energies and levels of such a charge include that rearrangement. Bare: In charge +1 the atoms ended in different forms in HSE06 and r²SCAN, so part of their difference is one of structure. Bare: In HSE06's charge +2 and +1 the stack has rebonded well beyond the defect, and an atom over 5 Å away has moved by over 1 Å. Its energy and levels include that rearrangement. With the passivant: In HSE06 these atoms have left their sites in the clean stack, by up to 1.5 Å: in charge +1, O258. The energies and levels of such a charge include that rearrangement. With the passivant: In HSE06's charge +1 the stack has rebonded well beyond the defect, and an atom over 5 Å away has moved by over 1 Å. Its energy and levels include that rearrangement."}]}, {"quantity": "the level +1/−1 with the passivant, in eV over the valence edge of Si", "methods_and_checks": ["Plane-wave PAW DFT, with waves that fade out about a cutoff of 510 eV and end at 561, the one k-point (¼, ¼, ¼) and 0.01 eV of Gaussian smearing. The meta-GGA r²SCAN and the screened hybrid HSE06 each relaxed all the atoms, at a fixed lattice. The learned potential PET-MAD proposed the forms. Each defect is in its lowest held charge, and a group such as OH is whole unless a note says otherwise. A layer's band edges are calculated apart, in the same functional on a k-mesh, and lined up by the potential at its inner atoms. They are the bulk material's, and lack a thin layer's confinement, though a monolayer's are those of the lone sheet. A crystal's have r²SCAN's shift from spin–orbit coupling, which nothing else has, and a glass's lie in the tails of its bands. Against 10 measured activation energies of H₂'s reaction with dangling bonds and of the H's loss, with zero-point terms, HSE06 was 0.35 eV off on average (16% of their size). That missed our marks, but beat predicting no change between like cases. The others' mean misses were: HISS 0.36 eV (17%), r²SCAN 0.39 eV (18%). At the Si and Ge of a channel, its barriers counted from H₂ in the gas were on average 0.33 eV too low (21%), and its energies to free an H atom 0.48 eV too high (18%). Some of the measured barriers count from H₂ dissolved in the oxide, which could move that first error by 0.1 eV (6%) either way. Those are all in Si, SiGe, SiC or SiO₂, and no other material's, passivant's or step's energy was checked. r²SCAN's anharmonic X–H stretches were on average 2.6% from 12 measured ones, some of them on free surfaces. That failed our check, as it did no better between like cases than predicting no change. Against 10 measured levels of dangling bonds at Si and SiC under SiO₂, HSE06 was 0.58 eV off on average (28% of the gap). That failed our check, as it did no better between like cases than predicting no change. On Si its +1/0 levels were on average 0.31 eV too low (28%), and its 0/−1 levels 0.13 eV too high (12%). On SiC those of a C adatom over a second-layer C, which may not be the measured centre, were 2.01 eV too high (62%). Against 46 measured levels of main-group defects in bulk crystals, placed in the middle of such stacks' channels, HSE06 gave a value for 43, and was 0.13 eV off on average (7% of the gap). That missed our marks, but beat predicting no change between like cases. Against 24 measured levels of transition metals placed likewise, HSE06 was 0.18 eV off on average (13% of the gap). That passed our check. Against 9 measured levels in insulators, which are less surely assigned, HSE06 gave a value for 7, and was 0.54 eV off on average (8% of the insulator's calculated gap), mostly too low. That missed our marks, but beat predicting no change between like cases. Against 36 measured valence offsets at insulators, HSE06 was 0.73 eV off on average (36% of their size), mostly too low. That missed our marks, but beat predicting no change between like cases. HSE06's isotropic hyperfine couplings were a median of 22% from 9 measured ones. That missed our marks, but beat predicting no change between like cases."], "members": [{"member": "F", "note": "In HSE06's charge −1 the passivant has left the defect's own atoms, and bonds to Hf197 and Al198. Bare: In HSE06 these atoms have left their sites in the clean stack, by up to 1.5 Å: in charge +2 and +1, O258. The energies and levels of such a charge include that rearrangement. Bare: In charge +1 the atoms ended in different forms in HSE06 and r²SCAN, so part of their difference is one of structure. Bare: In HSE06's charge +2 and +1 the stack has rebonded well beyond the defect, and an atom over 5 Å away has moved by over 1 Å. Its energy and levels include that rearrangement. With the passivant: In HSE06's charge +1 the stack has rebonded well beyond the defect, and an atom over 5 Å away has moved by over 1 Å. Its energy and levels include that rearrangement.", "HSE06": 0.44, "HISS": 0.67, "TASK": 0.13, "r²SCAN": 0.26}, {"member": "H", "note": "In HSE06's charge −1 the passivant has left the defect's own atoms, and bonds to Hf197 and Al198. Bare: In HSE06 these atoms have left their sites in the clean stack, by up to 1.5 Å: in charge +2 and +1, O258. The energies and levels of such a charge include that rearrangement. Bare: In charge +1 the atoms ended in different forms in HSE06 and r²SCAN, so part of their difference is one of structure. Bare: In HSE06's charge +2 and +1 the stack has rebonded well beyond the defect, and an atom over 5 Å away has moved by over 1 Å. Its energy and levels include that rearrangement. With the passivant: In HSE06 these atoms have left their sites in the clean stack, by up to 1.5 Å: in charge +1, O258. The energies and levels of such a charge include that rearrangement. With the passivant: In HSE06's charge +1 the stack has rebonded well beyond the defect, and an atom over 5 Å away has moved by over 1 Å. Its energy and levels include that rearrangement.", "HSE06": 0.67, "HISS": 0.92, "TASK": 0.34, "r²SCAN": 0.53}], "agreement": {"margin": 0.05, "HISS against HSE06": {"on_each_member's_sign": {"agree": 2, "disagree": 0}, "on_each_pair's_order": {"agree": 1, "disagree": 0}, "mean_difference": 0.24, "mean_absolute_difference_as_percent_of_the_mean_size": 43.2, "mean_absolute_difference_in_changes_between_members_as_percent_of_their_mean_size": 8.7}, "TASK against HSE06": {"on_each_member's_sign": {"agree": 2, "disagree": 0}, "on_each_pair's_order": {"agree": 1, "disagree": 0}, "mean_difference": -0.32, "mean_absolute_difference_as_percent_of_the_mean_size": 57.7, "mean_absolute_difference_in_changes_between_members_as_percent_of_their_mean_size": 8.7}, "r²SCAN against HSE06": {"on_each_member's_sign": {"agree": 2, "disagree": 0}, "on_each_pair's_order": {"agree": 1, "disagree": 0}, "mean_difference": -0.16, "mean_absolute_difference_as_percent_of_the_mean_size": 28.8, "mean_absolute_difference_in_changes_between_members_as_percent_of_their_mean_size": 17.4}}}, {"quantity": "the level 0/−1 with the passivant, in eV over the valence edge of Si", "methods_and_checks": ["Plane-wave PAW DFT, with waves that fade out about a cutoff of 510 eV and end at 561, the one k-point (¼, ¼, ¼) and 0.01 eV of Gaussian smearing. The meta-GGA r²SCAN and the screened hybrid HSE06 each relaxed all the atoms, at a fixed lattice. The learned potential PET-MAD proposed the forms. Each defect is in its lowest held charge, and a group such as OH is whole unless a note says otherwise. A layer's band edges are calculated apart, in the same functional on a k-mesh, and lined up by the potential at its inner atoms. They are the bulk material's, and lack a thin layer's confinement, though a monolayer's are those of the lone sheet. A crystal's have r²SCAN's shift from spin–orbit coupling, which nothing else has, and a glass's lie in the tails of its bands. Against 10 measured activation energies of H₂'s reaction with dangling bonds and of the H's loss, with zero-point terms, HSE06 was 0.35 eV off on average (16% of their size). That missed our marks, but beat predicting no change between like cases. The others' mean misses were: HISS 0.36 eV (17%), r²SCAN 0.39 eV (18%). At the Si and Ge of a channel, its barriers counted from H₂ in the gas were on average 0.33 eV too low (21%), and its energies to free an H atom 0.48 eV too high (18%). Some of the measured barriers count from H₂ dissolved in the oxide, which could move that first error by 0.1 eV (6%) either way. Those are all in Si, SiGe, SiC or SiO₂, and no other material's, passivant's or step's energy was checked. r²SCAN's anharmonic X–H stretches were on average 2.6% from 12 measured ones, some of them on free surfaces. That failed our check, as it did no better between like cases than predicting no change. Against 10 measured levels of dangling bonds at Si and SiC under SiO₂, HSE06 was 0.58 eV off on average (28% of the gap). That failed our check, as it did no better between like cases than predicting no change. On Si its +1/0 levels were on average 0.31 eV too low (28%), and its 0/−1 levels 0.13 eV too high (12%). On SiC those of a C adatom over a second-layer C, which may not be the measured centre, were 2.01 eV too high (62%). Against 46 measured levels of main-group defects in bulk crystals, placed in the middle of such stacks' channels, HSE06 gave a value for 43, and was 0.13 eV off on average (7% of the gap). That missed our marks, but beat predicting no change between like cases. Against 24 measured levels of transition metals placed likewise, HSE06 was 0.18 eV off on average (13% of the gap). That passed our check. Against 9 measured levels in insulators, which are less surely assigned, HSE06 gave a value for 7, and was 0.54 eV off on average (8% of the insulator's calculated gap), mostly too low. That missed our marks, but beat predicting no change between like cases. Against 36 measured valence offsets at insulators, HSE06 was 0.73 eV off on average (36% of their size), mostly too low. That missed our marks, but beat predicting no change between like cases. HSE06's isotropic hyperfine couplings were a median of 22% from 9 measured ones. That missed our marks, but beat predicting no change between like cases."], "members": [{"member": "F", "note": "In HSE06 these two charges are never the lowest together. In HSE06's charge −1 the passivant has left the defect's own atoms, and bonds to Hf197 and Al198. Bare: In HSE06 these atoms have left their sites in the clean stack, by up to 1.5 Å: in charge +2 and +1, O258. The energies and levels of such a charge include that rearrangement. Bare: In charge +1 the atoms ended in different forms in HSE06 and r²SCAN, so part of their difference is one of structure. Bare: In HSE06's charge +2 and +1 the stack has rebonded well beyond the defect, and an atom over 5 Å away has moved by over 1 Å. Its energy and levels include that rearrangement. With the passivant: In HSE06's charge +1 the stack has rebonded well beyond the defect, and an atom over 5 Å away has moved by over 1 Å. Its energy and levels include that rearrangement.", "HSE06": -1.21, "HISS": -1.0, "TASK": -1.49, "r²SCAN": -1.39}, {"member": "H", "note": "In HSE06 these two charges are never the lowest together. In HSE06's charge −1 the passivant has left the defect's own atoms, and bonds to Hf197 and Al198. Bare: In HSE06 these atoms have left their sites in the clean stack, by up to 1.5 Å: in charge +2 and +1, O258. The energies and levels of such a charge include that rearrangement. Bare: In charge +1 the atoms ended in different forms in HSE06 and r²SCAN, so part of their difference is one of structure. Bare: In HSE06's charge +2 and +1 the stack has rebonded well beyond the defect, and an atom over 5 Å away has moved by over 1 Å. Its energy and levels include that rearrangement. With the passivant: In HSE06 these atoms have left their sites in the clean stack, by up to 1.5 Å: in charge +1, O258. The energies and levels of such a charge include that rearrangement. With the passivant: In HSE06's charge +1 the stack has rebonded well beyond the defect, and an atom over 5 Å away has moved by over 1 Å. Its energy and levels include that rearrangement.", "HSE06": -0.61, "HISS": -0.38, "TASK": -0.92, "r²SCAN": -0.75}], "agreement": {"margin": 0.05, "HISS against HSE06": {"on_each_member's_sign": {"agree": 2, "disagree": 0}, "on_each_pair's_order": {"agree": 1, "disagree": 0}, "mean_difference": 0.22, "mean_absolute_difference_as_percent_of_the_mean_size": 24.2, "mean_absolute_difference_in_changes_between_members_as_percent_of_their_mean_size": 3.3}, "TASK against HSE06": {"on_each_member's_sign": {"agree": 2, "disagree": 0}, "on_each_pair's_order": {"agree": 1, "disagree": 0}, "mean_difference": -0.295, "mean_absolute_difference_as_percent_of_the_mean_size": 32.4, "mean_absolute_difference_in_changes_between_members_as_percent_of_their_mean_size": 5.0}, "r²SCAN against HSE06": {"on_each_member's_sign": {"agree": 2, "disagree": 0}, "on_each_pair's_order": {"agree": 1, "disagree": 0}, "mean_difference": -0.16, "mean_absolute_difference_as_percent_of_the_mean_size": 17.6, "mean_absolute_difference_in_changes_between_members_as_percent_of_their_mean_size": 6.7}}}]}